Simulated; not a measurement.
{"formula": "GdBiO3", "space_group": "Cm", "property": "effective masses", "method": {"name": "r²SCAN without spin–orbit coupling or phonons, as the bare bands' conductivity masses, averaged over each edge's carriers at 300 K", "program": "The DFT code and BoltzTraP2 26.3.1", "known_error": "We have no test on magnets or on bands as narrow as its holes', whose masses depend strongly on the functional, and whose real carriers often hop as small polarons."}, "notes": ["A carrier's mass is the harmonic mean over directions.", "The distance to the next band is the least at one k-point, among the states within 0.1 eV of the edge.", "Spin–orbit coupling on its heavy atoms can change the masses markedly.", "The moments are held in their order, which a real crystal may have lost at 300 K. Another order, even of nearly the same energy, can halve or double a heavy mass.", "The remaining notes are on the crystal's structure and ground state.", "With spin–orbit coupling a gap in r²SCAN is usually too narrow, so it needn't be nearer the real one than the gap without.", "r²SCAN can choose the wrong magnetic order, or give one to a crystal that really has none."], "structure": {"cell": {"a": 8.934, "b": 8.694, "c": 4.452, "beta": 89.48}, "sites": [["Gd", "4b", 0, 0.2441, 0], ["Bi", "2a", 0.1872, 0, 0.5162], ["Bi", "2a", 0.7133, 0, 0.64], ["O", "2a", 0.1074, 0, 0.9812], ["O", "2a", 0.4974, 0, 0.856], ["O", "4b", 0.0345, 0.1859, 0.4924], ["O", "4b", 0.2593, 0.3202, 0.9395]], "relaxed_in": "r²SCAN", "starting_structure": "a calculated one from the Alexandria database"}, "values": {"electron_mass_mₑ": 0.83, "electron_masses_by_direction_mₑ": {"normal to the bc plane": 0.6, "along c": 0.78, "along b": 1.5}, "electron_density_of_states_mass_mₑ": 1.1, "effective_density_of_conduction_states_at_300_K_per_cm3": 2.9e+19, "distance_to_the_next_conduction_band_of_its_spin_eV": 0.15, "hole_mass_mₑ": 3.7, "hole_masses_by_direction_mₑ": {"at 18° from c": 2.1, "at 18° from the normal to the bc plane": 4.0, "along b": 11}, "hole_density_of_states_mass_mₑ": 7.7, "effective_density_of_valence_states_at_300_K_per_cm3": 5.4e+20, "distance_to_the_next_valence_band_of_its_spin_eV": 0.01}, "ground_state": {"method": "r²SCAN", "program": "dft", "energy_above_hull_meV_per_atom": 72, "magnetic_order": "antiferromagnetic"}, "notes_on_the_results": {"notes": ["The magnetic cell is twice as large as the crystal's primitive cell. That folds the bands, so the next band can be the same one, brought from another wavevector.", "The remaining notes are on the crystal's structure and ground state.", "Without spin–orbit coupling, a wide gap in r²SCAN of an oxide of Bi is typically within about 10% of the measured edge of absorption."]}, "run_times": {"this_property": ["r²SCAN single point with band energies, 7 runs (20 atoms, 108 k-points, spin-polarised): from 16 s (bands at 1 k-point) to 2.3 min (bands at 320 k-points) on 16 vCPUs (AMD EPYC), summing to 9.5 min.", "BoltzTraP2, band interpolation and Boltzmann transport (20 atoms, 18 bands, 669 irreducible k-points): 27 s on 4 vCPUs (AMD EPYC).", "Together these used 2.6 vCPU-hours."]}}